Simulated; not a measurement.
{"film": "amorphous In–Ga oxide (In:Ga = 3:1)", "defect": "one H in an oxygen vacancy", "method": "Plane-wave PAW DFT in VASP 6.6.1, with the potentials In_d, Ga_d_GW, Zn, O and H, at 450 eV, in a periodic amorphous cell of about 72 metal atoms, made self-consistent at the one k-point (¼, ¼, ¼). Each run begins with a rough one in PBEsol, which in a charged cell gives a BRMIX warning, as it starts from neutral atoms. Every run is a single point at a structure that r²SCAN relaxed in our DFT code, in a cell that a learned potential had quenched. A defect's structure is a minimum from a search about one site. It needn't be the lowest there, nor its charge the stable one. The cell has one defect for about 100 O, and a uniform background cancels any charge. Its O are matched to the perfect film's by the least movement, which also names any vacant site, and a distance from the defect is from the nearest of that site and its H. r²SCAN and LAK are meta-GGAs, and HSE06 is a screened hybrid. A shift is a core electron's binding energy, as XPS sees it, less its element's mean in the perfect cell. An initial-state shift has no hole, and is that of the depth of r²SCAN's 1s level, for the metals too. A shift with the hole comes from the cost in total energy of taking an electron from one atom's O 1s, In 3d, Ga 2p or Zn 2p shell and out of the cell, while the valence electrons relax, without spin, and the atoms and the other core electrons are held. That cost less the 1s level's depth is set against its mean over eight O, or two atoms of that metal, drawn at random from the perfect cell, and the difference is added to the initial-state shift. A defect's cell is aligned with the perfect one on the levels of the half of the atoms that lie furthest from the defect. The atoms described are any hydroxyl's O, the nearest metal to any H on metal and, where electrons are trapped, the nearby metal or pair of metals whose spheres gain most s electrons in r²SCAN. Beside an H, those must also match the metals that hold the electrons in our DFT code. If that leaves no O or no metal, the most changed one is added, which is that within 4 Å whose 1s level the defect moves most, up or down. In, Ga and Zn count as bonded to O within 2.65, 2.35 and 2.5 Å, and to H within 2.45, 2.2 and 2.25, and H to O within 1.3.", "film's_making": "The film is modelled by 8 cubic, periodic and stoichiometric cells of 180 atoms, with no surface and no hydrogen of their own. A learned potential cooled each from a melt, at 10 K/ps from 1,900 to 700 K, at no pressure. r²SCAN relaxed the cells to zero pressure, though a cube keeps a shear stress of about 1 GPa, and aged them: it put a vacancy (neutral, and +2) or a proton at each O, or a hydride beside each metal atom, relaxed, undid that and relaxed again, and kept any form that was over 0.04 eV lower with no O–O or metal–metal bond. A wider search can still find lower ones. A sputtered or ALD film isn't made so, and its structure may differ.", "known_errors": "An initial-state shift can have the wrong sign beside a defect: in our first 450 or so defects, r²SCAN's hole added 0.4 to 1.0 eV at a hydroxyl, and took 0.3 to 1.0 eV from a metal with trapped electrons, 0.2 ± 0.1 from a hydride's metal and 0.1 ± 0.2 from an O beside a vacancy. Beside a charged defect that was alone, with no free carriers, the shifts would be roughly 0.2 eV higher for each positive charge and lower for each negative one, which can be 100% of them, and that isn't added. The few drawn atoms leave the zero of the shifts with a hole unsure by about 0.04 eV, or 8% of a shift of 0.5 eV. In five defects' cells, a cutoff of 600 eV or four k-points moved r²SCAN's shifts by at most 0.01 eV, or 2% of their mean size. Between gases, such shifts were within about 5% of those of PySCF with all electrons, though each metal had only two or three gases. No larger cell was tried, and no second code has repeated a film.", "lab_check": "Against hydroxyls' measured O 1s shifts in eight crystalline hydroxides and oxyhydroxides, r²SCAN's were 14% (0.16 eV) off on average, mostly too small, which passes our bar of 25%. LAK's and HSE06's were 12% off. In amorphous InGaZnO₄, ZnGa₂O₄ and ZnAl₂O₄, seven separations of O 1s from a metal's line, less the same in that metal's own oxide, were 92% (0.23 eV) off in r²SCAN, which misses that bar, though the sources themselves scatter by 0.1 to 0.3 eV. The shifts of metal–metal bonds in GaSe and InSe had the right sign and were 33% too small, but are too few for a test. No shift at a vacancy or a hydride was checked.", "series": "XPS shifts: single H atoms in oxygen vacancies in amorphous In–Ga oxide (In:Ga = 3:1)", "cell": {"name": "cell 6, site 129", "atoms_with_no_defect": "In54 Ga18 O108", "side_Å": 13.28, "film's_density_g/cm³": 6.51}, "charge": "+1", "hydrogen_is": "H on metal", "metals_about_the_vacant_site_in_the_perfect_film": "In4", "atoms_within_4_Å_of_the_defect_or_described_below,_by_their_numbers_in_this_cell,_xyz_in_Å": "the vacant site: -0.14 0.22 -0.20; H 179: 0.00 0.00 0.00; In 38: -1.08 -1.53 0.14; In 50: 1.76 0.56 0.95; In 53: -1.80 1.66 0.87; O 129: 0.33 2.23 1.29; In 4: -0.46 1.11 -2.59; O 72: -1.28 2.41 -1.13; O 112: 2.56 -0.91 -0.44; O 96: -2.49 -0.39 1.12; O 149: 1.35 1.95 -1.84; O 144: -2.18 -0.13 -2.11; O 102: 1.53 -1.51 2.00; O 92: 0.37 -2.87 -0.63; O 94: 0.16 -0.93 -3.24; In 14: 0.60 3.39 -0.58; In 42: 1.68 -2.05 -2.14; O 80: -0.95 -2.76 1.89; O 131: -0.54 -0.36 3.57; O 153: -2.07 -2.85 -1.19; In 37: 2.11 -3.03 0.62; Ga 61: 0.10 -2.04 3.17; O 98: 3.42 1.65 0.25; O 130: -3.83 1.60 -0.23; Ga 56: -3.89 0.24 -1.52", "atoms": [{"line": "O 1s of atom 129", "is": "the most changed O within 4 Å", "neighbours_(and_how_many_O_each_metal_has)": "In at 2.22 Å (5 O), In at 2.22 Å (5 O), In at 2.23 Å (5 O), In at 2.25 Å (6 O)", "from_the_defect_Å": 2.55, "in_the_perfect_film": "In at 2.14 Å (5 O), In at 2.20 Å (5 O), In at 2.25 Å (6 O), In at 2.27 Å (7 O)", "moved_from_there_Å": 0.15, "initial-state_shift_in_r²SCAN_eV": 0.66, "of_which_the_change_from_the_perfect_film_eV": 0.41, "shift_with_the_hole_eV": {"r²SCAN": 0.4, "LAK": 0.41, "HSE06": 0.42}}, {"line": "In 3d of atom 38", "is": "the nearest metal to an H on metal", "neighbours": "O at 2.07, 2.11, 2.12 and 2.14 Å; H at 1.88 Å; nearest metal Ga at 3.04 Å", "from_the_defect_Å": 1.88, "in_the_perfect_film": "O at 2.07, 2.08, 2.11, 2.12 and 2.13 Å; nearest metal Ga at 3.01 Å", "moved_from_there_Å": 0.08, "initial-state_shift_in_r²SCAN_eV": 0.2, "of_which_the_change_from_the_perfect_film_eV": 0.52, "shift_with_the_hole_eV": {"r²SCAN": 0.08, "LAK": 0.07, "HSE06": 0.07}}], "other_atoms_within_4_Å": {"columns": "the atom (and its neighbours), its distance from the defect in Å, its initial-state shift in r²SCAN, and the change in that from the perfect film, in eV", "rows": ["In 50 (5 O and 1 H, was 6 O) 2.07 0.76 0.30", "In 53 (6 O, was 7 O) 2.44 0.05 0.19", "In 4 (5 O, was 6 O) 2.57 0.29 0.42", "O 72 (In4) 2.64 0.22 0.41", "O 112 (In4) 2.76 -0.27 0.03", "O 96 (In4) 2.76 -0.05 0.24", "O 149 (In3) 2.82 0.50 0.29", "O 144 (In2Ga) 2.82 0.33 0.31", "O 102 (In3Ga) 2.94 0.65 0.06", "O 92 (In3Ga) 2.96 0.16 0.14", "O 94 (In3Ga) 3.27 0.99 0.15", "In 14 (5 O) 3.28 0.34 0.16", "In 42 (6 O) 3.40 0.06 0.03", "O 80 (In2Ga) 3.48 -0.11 0.09", "O 131 (In2Ga) 3.63 0.01 0.01", "O 153 (InGa2) 3.72 0.11 0.10", "In 37 (6 O) 3.75 0.01 0.08", "Ga 61 (4 O) 3.77 -0.09 0.09", "O 98 (In3) 3.81 -0.18 0.00", "O 130 (In2Ga2) 3.93 0.59 0.06", "Ga 56 (4 O) 3.98 0.10 0.14"]}, "initial-state_shifts_in_r²SCAN_of_the_cell's_107_O": {"mean_change_from_the_perfect_film_of_the_14_within_4_Å_eV": 0.16, "greatest_eV": {"here": 0.99, "at_the_same_sites_in_the_perfect_film": 0.85}, "number_over_+0.8_eV": {"here": 1, "at_the_same_sites_in_the_perfect_film": 3}}, "rough_addition_to_the_shifts_beside_the_defect_if_it_were_alone,_with_no_background_or_free_carriers,_as_a_point_charge_in_the_film's_calculated_static_permittivity_eV": 0.17, "mean_seconds_for_one_hole_on_16_vCPUs,_with_the_last_two_starting_from_r²SCAN's_orbitals": {"the start in PBEsol": 209, "r²SCAN": 333, "LAK": 493, "HSE06": 2192}, "run_times": ["r²SCAN ground state, with core levels and field gradients, in VASP, 2 runs (180 atoms): 656 to 853 s each on 16 vCPUs (AMD EPYC).", "single points with a core hole in r²SCAN, then LAK, then HSE06, in VASP, 2 runs (180 atoms): 3,127 to 3,331 s each on 16 vCPUs (AMD EPYC).", "LAK ground state, with core levels and field gradients, in VASP (180 atoms): 816 s on 16 vCPUs (Intel Xeon).", "HSE06 ground state, with core levels and field gradients, in VASP (180 atoms): 3,994 s on 16 vCPUs (AMD EPYC)."]}